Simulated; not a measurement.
{"series": "Defects on Ge's site in ordered SiGe, at a charge of 0, as scatterers of heat", "what_changes": "the guest", "about": "These values are gathered from the members' own records, and the series may have further members that aren't given here. A pair of members is compared in the methods that have both. The methods disagree on it if two put it in opposite orders, each by more than any stated margin, and it's otherwise too close to tell if one is within that margin. Signs are counted likewise. A percentage is null where the mean size is within the margin. Agreement between methods doesn't show that they're right.", "quantities": [{"quantity": "the thermal resistivity that 1e20 defects per cm³ add at 300 K, in m K/kW", "methods_and_checks": ["Each value is from VASP's force constants in that method, our T-matrix for one defect, and phono3py's Boltzmann equation, with our own sum over the three lowest branches. HSE06 and PBEsol take part of their force constants from r²SCAN, so the three aren't independent. Scattering by free carriers is left out, and for dopants that give them the measured added resistivity is typically four times r²SCAN's. For other impurities r²SCAN's is typically off by a factor of 1.6, either way. Both missed our pass mark of 1.5. Defects nearly always lower the conductivity, so the tally of signs says little here."], "members": [{"member": "C", "r²SCAN": 5.43, "HSE06": 5.33, "PBEsol": 6.04}, {"member": "N", "note": "In r²SCAN the guest has moved 0.6 Å off the site of the Ge that it replaces, so it isn't a plain substitution.", "r²SCAN": 12.7, "HSE06": 12.3, "PBEsol": 16.0}, {"member": "O", "note": "In r²SCAN the guest has moved 1.2 Å off the site of the Ge that it replaces, so it isn't a plain substitution, and is more like an interstitial beside a vacancy.", "r²SCAN": 22.2, "HSE06": 19.6, "PBEsol": 21.4}, {"member": "Mg", "note": "It's rough in every method, for a reason that its own record gives.", "r²SCAN": 14.3, "HSE06": 13.5, "PBEsol": 15.8}, {"member": "S", "note": "It's rough in every method, for a reason that its own record gives.", "r²SCAN": 26.7, "HSE06": 25.7, "PBEsol": 22.0}, {"member": "Cr", "r²SCAN": 9.57, "HSE06": 10.5, "PBEsol": 11.2}, {"member": "Mn", "note": "It's rough in every method, for a reason that its own record gives.", "r²SCAN": 24.4, "HSE06": 21.5, "PBEsol": 27.5}, {"member": "Fe", "r²SCAN": 3.86, "HSE06": 4.15, "PBEsol": 5.26}, {"member": "Co", "note": "It's rough in every method, for a reason that its own record gives.", "r²SCAN": 20.4, "HSE06": 20.4, "PBEsol": 20.9}, {"member": "Ni", "note": "It's rough in r²SCAN, for a reason that its own record gives.", "r²SCAN": 29.4}, {"member": "Zr", "note": "In r²SCAN the guest has moved 0.9 Å off the site of the Ge that it replaces, so it isn't a plain substitution.", "r²SCAN": 14.6, "HSE06": 14.3, "PBEsol": 15.7}, {"member": "Ru", "r²SCAN": 3.89, "HSE06": 4.03, "PBEsol": 4.75}, {"member": "Rh", "note": "It's rough in r²SCAN and PBEsol, for a reason that its own record gives.", "r²SCAN": 21.4, "PBEsol": 20.8}, {"member": "Pd", "note": "It's rough in r²SCAN, for a reason that its own record gives.", "r²SCAN": 34.8}, {"member": "Sn", "r²SCAN": 6.01, "HSE06": 5.73, "PBEsol": 6.21}, {"member": "Hf", "r²SCAN": 21.0, "HSE06": 19.8, "PBEsol": 23.5}, {"member": "W", "r²SCAN": 15.3, "HSE06": 14.7, "PBEsol": 16.8}, {"member": "Ir", "r²SCAN": 21.9, "PBEsol": 21.4}, {"member": "Pt", "note": "It's rough in r²SCAN, for a reason that its own record gives.", "r²SCAN": 41.5}, {"member": "Pb", "r²SCAN": 14.9, "HSE06": 13.8, "PBEsol": 15.0}], "agreement": {"all methods": {"on_each_member's_sign": {"agree": 17, "disagree": 0}, "on_each_pair's_order": {"agree": 120, "disagree": 15, "too_close_to_tell": 1}}, "PBEsol against r²SCAN": {"on_each_member's_sign": {"agree": 17, "disagree": 0}, "on_each_pair's_order": {"agree": 122, "disagree": 13, "too_close_to_tell": 1}, "mean_difference": 0.688, "mean_absolute_difference_as_percent_of_the_mean_size": 9.6, "mean_absolute_difference_in_changes_between_members_as_percent_of_their_mean_size": 22.4}, "HSE06 against r²SCAN": {"on_each_member's_sign": {"agree": 15, "disagree": 0}, "on_each_pair's_order": {"agree": 100, "disagree": 5}, "mean_difference": -0.661, "mean_absolute_difference_as_percent_of_the_mean_size": 5.9, "mean_absolute_difference_in_changes_between_members_as_percent_of_their_mean_size": 12.7}}}, {"quantity": "the fall in the conductivity, as a mean over directions, at 300 K with 1e20 defects per cm³, in per cent", "methods_and_checks": ["Each value is from VASP's force constants in that method, our T-matrix for one defect, and phono3py's Boltzmann equation, with our own sum over the three lowest branches. HSE06 and PBEsol take part of their force constants from r²SCAN, so the three aren't independent. Scattering by free carriers is left out, and for dopants that give them the measured added resistivity is typically four times r²SCAN's. For other impurities r²SCAN's is typically off by a factor of 1.6, either way. Both missed our pass mark of 1.5. Defects nearly always lower the conductivity, so the tally of signs says little here."], "members": [{"member": "C", "r²SCAN": 41.0, "HSE06": 41.5, "PBEsol": 39.3}, {"member": "N", "note": "In r²SCAN the guest has moved 0.6 Å off the site of the Ge that it replaces, so it isn't a plain substitution.", "r²SCAN": 61.9, "HSE06": 62.2, "PBEsol": 63.2}, {"member": "O", "note": "In r²SCAN the guest has moved 1.2 Å off the site of the Ge that it replaces, so it isn't a plain substitution, and is more like an interstitial beside a vacancy.", "r²SCAN": 74.0, "HSE06": 72.3, "PBEsol": 69.6}, {"member": "Mg", "note": "It's rough in every method, for a reason that its own record gives.", "r²SCAN": 64.6, "HSE06": 64.3, "PBEsol": 63.0}, {"member": "S", "note": "It's rough in every method, for a reason that its own record gives.", "r²SCAN": 77.4, "HSE06": 77.4, "PBEsol": 70.2}, {"member": "Cr", "r²SCAN": 55.0, "HSE06": 58.2, "PBEsol": 54.7}, {"member": "Mn", "note": "It's rough in every method, for a reason that its own record gives.", "r²SCAN": 75.7, "HSE06": 74.1, "PBEsol": 74.7}, {"member": "Fe", "r²SCAN": 33.0, "HSE06": 35.7, "PBEsol": 36.1}, {"member": "Co", "note": "It's rough in every method, for a reason that its own record gives.", "r²SCAN": 72.3, "HSE06": 73.1, "PBEsol": 69.2}, {"member": "Ni", "note": "It's rough in r²SCAN, for a reason that its own record gives.", "r²SCAN": 79.0}, {"member": "Zr", "note": "In r²SCAN the guest has moved 0.9 Å off the site of the Ge that it replaces, so it isn't a plain substitution.", "r²SCAN": 65.2, "HSE06": 65.5, "PBEsol": 62.8}, {"member": "Ru", "r²SCAN": 33.2, "HSE06": 34.9, "PBEsol": 33.7}, {"member": "Rh", "note": "It's rough in r²SCAN and PBEsol, for a reason that its own record gives.", "r²SCAN": 73.3, "PBEsol": 69.0}, {"member": "Pd", "note": "It's rough in r²SCAN, for a reason that its own record gives.", "r²SCAN": 81.7}, {"member": "Sn", "r²SCAN": 43.4, "HSE06": 43.3, "PBEsol": 40.0}, {"member": "Hf", "r²SCAN": 72.9, "HSE06": 72.5, "PBEsol": 71.6}, {"member": "W", "r²SCAN": 66.2, "HSE06": 66.2, "PBEsol": 64.4}, {"member": "Ir", "r²SCAN": 73.7, "PBEsol": 69.7}, {"member": "Pt", "note": "It's rough in r²SCAN, for a reason that its own record gives.", "r²SCAN": 84.1}, {"member": "Pb", "r²SCAN": 65.6, "HSE06": 64.8, "PBEsol": 61.6}], "agreement": {"margin": 1.0, "all methods": {"on_each_member's_sign": {"agree": 17, "disagree": 0}, "on_each_pair's_order": {"agree": 110, "disagree": 4, "too_close_to_tell": 22}}, "PBEsol against r²SCAN": {"on_each_member's_sign": {"agree": 17, "disagree": 0}, "on_each_pair's_order": {"agree": 111, "disagree": 4, "too_close_to_tell": 21}, "mean_difference": -2.09, "mean_absolute_difference_as_percent_of_the_mean_size": 4.3, "mean_absolute_difference_in_changes_between_members_as_percent_of_their_mean_size": 17.0}, "HSE06 against r²SCAN": {"on_each_member's_sign": {"agree": 15, "disagree": 0}, "on_each_pair's_order": {"agree": 95, "disagree": 0, "too_close_to_tell": 10}, "mean_difference": 0.307, "mean_absolute_difference_as_percent_of_the_mean_size": 1.6, "mean_absolute_difference_in_changes_between_members_as_percent_of_their_mean_size": 8.9}}}, {"quantity": "the guest's mean stiffness against being moved alone, as a change in per cent from that of the atom that it replaces", "methods_and_checks": ["Each value is from VASP's force constants in that method, our T-matrix for one defect, and phono3py's Boltzmann equation, with our own sum over the three lowest branches. HSE06 and PBEsol take part of their force constants from r²SCAN, so the three aren't independent. Scattering by free carriers is left out, and for dopants that give them the measured added resistivity is typically four times r²SCAN's. For other impurities r²SCAN's is typically off by a factor of 1.6, either way. Both missed our pass mark of 1.5."], "members": [{"member": "C", "r²SCAN": -2.0, "HSE06": 3.0, "PBEsol": 5.0}, {"member": "N", "note": "In r²SCAN the guest has moved 0.6 Å off the site of the Ge that it replaces, so it isn't a plain substitution.", "r²SCAN": 4.0, "HSE06": 8.0, "PBEsol": 4.0}, {"member": "O", "note": "In r²SCAN the guest has moved 1.2 Å off the site of the Ge that it replaces, so it isn't a plain substitution, and is more like an interstitial beside a vacancy.", "r²SCAN": 11.0, "HSE06": 8.0, "PBEsol": 8.0}, {"member": "Mg", "note": "It's rough in every method, for a reason that its own record gives.", "r²SCAN": -48.0, "HSE06": -52.0, "PBEsol": -46.0}, {"member": "S", "note": "It's rough in every method, for a reason that its own record gives.", "r²SCAN": -71.0, "HSE06": -69.0, "PBEsol": -66.0}, {"member": "Cr", "r²SCAN": -14.0, "HSE06": -25.0, "PBEsol": -7.0}, {"member": "Mn", "note": "It's rough in every method, for a reason that its own record gives.", "r²SCAN": -26.0, "HSE06": -36.0, "PBEsol": -16.0}, {"member": "Fe", "r²SCAN": 22.0, "HSE06": 13.0, "PBEsol": 32.0}, {"member": "Co", "note": "It's rough in every method, for a reason that its own record gives.", "r²SCAN": 6.0, "HSE06": -19.0, "PBEsol": 19.0}, {"member": "Ni", "note": "It's rough in r²SCAN, for a reason that its own record gives.", "r²SCAN": -5.0}, {"member": "Zr", "note": "In r²SCAN the guest has moved 0.9 Å off the site of the Ge that it replaces, so it isn't a plain substitution.", "r²SCAN": -1.0, "HSE06": -3.0, "PBEsol": -1.0}, {"member": "Ru", "r²SCAN": 40.0, "HSE06": 33.0, "PBEsol": 47.0}, {"member": "Rh", "note": "It's rough in r²SCAN and PBEsol, for a reason that its own record gives.", "r²SCAN": 16.0, "PBEsol": 25.0}, {"member": "Pd", "note": "It's rough in r²SCAN, for a reason that its own record gives.", "r²SCAN": -6.0}, {"member": "Sn", "r²SCAN": -1.0, "HSE06": -2.0, "PBEsol": -2.0}, {"member": "Hf", "r²SCAN": 0.0, "HSE06": -3.0, "PBEsol": -1.0}, {"member": "W", "r²SCAN": 30.0, "HSE06": 25.0, "PBEsol": 37.0}, {"member": "Ir", "r²SCAN": 46.0, "PBEsol": 55.0}, {"member": "Pt", "note": "It's rough in r²SCAN, for a reason that its own record gives.", "r²SCAN": 19.0}, {"member": "Pb", "r²SCAN": -11.0, "HSE06": -11.0, "PBEsol": -11.0}], "agreement": {"margin": 2.0, "all methods": {"on_each_member's_sign": {"agree": 12, "disagree": 1, "too_close_to_tell": 4}, "on_each_pair's_order": {"agree": 120, "disagree": 8, "too_close_to_tell": 8}}, "PBEsol against r²SCAN": {"on_each_member's_sign": {"agree": 13, "disagree": 0, "too_close_to_tell": 4}, "on_each_pair's_order": {"agree": 126, "disagree": 2, "too_close_to_tell": 8}, "mean_difference": 4.76, "mean_absolute_difference_as_percent_of_the_mean_size": 26.1, "mean_absolute_difference_in_changes_between_members_as_percent_of_their_mean_size": 17.2}, "HSE06 against r²SCAN": {"on_each_member's_sign": {"agree": 10, "disagree": 1, "too_close_to_tell": 4}, "on_each_pair's_order": {"agree": 92, "disagree": 5, "too_close_to_tell": 8}, "mean_difference": -4.6, "mean_absolute_difference_as_percent_of_the_mean_size": 31.7, "mean_absolute_difference_in_changes_between_members_as_percent_of_their_mean_size": 25.5}}}]}